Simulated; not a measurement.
{"formula": "CoRh3Pt", "space_group": "Cmcm", "property": "magnetic ground state among collinear orders", "method": {"name": "r²SCAN", "program": "dft", "known_error": "On metals of V to Ni other than oxides and halides in our tests, it told rightly whether a magnet has a net moment or is an antiferromagnet in 82 of 96, made strong magnets' net moments 14% too large on average, and gave moments to 13 of 22 that have no magnetic order. Its competing phases and elements may have used any of our builds. Put on one zero, their energies agreed within 0.13 meV per atom in nine of ten, but about one magnetic run in fifty ended in another state."}, "notes": ["The moments are spins alone, and a site's is that within a sphere whose radius is about 0.4 of its atom's shortest bond.", "A label such as Rh1 counts that element's sites, in the structure's order.", "The values with spin–orbit coupling rest on a further run, with no atom moved and the spins started along c. All the others leave it out.", "r²SCAN puts the magnetic metals Cr, Fe and Co too low in energy beside many of their compounds, so one that has been made can seem unstable, most of all where that element is among its competing phases.", "Plain r²SCAN's moments in the antiferromagnetic metals that we tested were about right where the measured ones are large, but 1 to 2 μB too high where those are about 2 μB or less. Plain r²SCAN also gives moments, small or large, to many metals that have no magnetic order.", "The magnetic orders were compared without spin–orbit coupling, which is strong on Rh, and can change which is lowest."], "caution": "Some of these results are doubtful; see the notes after them.", "structure": {"cell": {"a": 3.816, "b": 18.654, "c": 3.824}, "sites": [["Co", "4c", 0, 0.2502, 0.25], ["Rh", "4c", 0, 0.0523, 0.25], ["Rh", "4c", 0, 0.6572, 0.25], ["Rh", "4c", 0, 0.8423, 0.25], ["Pt", "4c", 0, 0.4472, 0.25]], "relaxed_in": "r²SCAN", "starting_structure": "a calculated one from the Alexandria database"}, "values": {"magnetic_order": "antiferromagnetic", "kind_of_order_is_decided_in_this_method": true, "net_moment_μB_per_formula_unit": 0.0, "site_moments_μB": {"Co": [2.23, -2.23], "Rh1": [0.21, -0.21], "Rh2": [0.76, -0.76], "Rh3": [0.77, -0.77], "Pt": [0.13, -0.13]}, "with_spin_orbit": {"sizes_of_spin_moments_μB": {"Co": 2.23, "Rh": {"from": 0.23, "to": 0.75}}}, "without_it_on_the_same_k_points": {"sizes_of_spin_moments_μB": {"Co": 2.23, "Rh": {"from": 0.25, "to": 0.77}}}, "list_of_orders": [{"order": "the ground state's order (spins opposed in none of the Co–Co pairs at 2.70 Å, none at 3.82 Å and all at 9.51 Å)", "energy_meV_per_magnetic_atom": -16.9}, {"order": "parallel spins", "energy_meV_per_magnetic_atom": 0}, {"order": "spins opposed in half of the Co–Co pairs at 2.70 Å, half at 3.82 Å and half at 9.51 Å", "energy_meV_per_magnetic_atom": 160}, {"order": "spins opposed in half of the Co–Co pairs at 2.70 Å, all at 3.82 Å and half at 9.51 Å", "energy_meV_per_magnetic_atom": 161}, {"order": "spins opposed in all of the Co–Co pairs at 2.70 Å, none at 3.82 Å and all at 9.51 Å", "energy_meV_per_magnetic_atom": 168}]}, "ground_state": {"method": "r²SCAN", "program": "dft", "energy_above_hull_meV_per_atom": 52}, "notes_on_the_results": {"notes": ["By their coarse meshes of k-points, the list's energies can be several meV off.", "Spins are parallel out to 8.54 Å, and opposed in all of the Co–Co pairs at 9.52 Å and in none at 9.73 Å. The spins form alternating (010) layers, 9.3 Å apart.", "This is the lowest state found from ten collinear starts. The list's distances and energies, per Co, are from rougher runs with fewer k-points, on the structure relaxed from parallel spins. With the full k-points, and relaxed only where that promised a gain, this state lies 8.8 meV per Co below parallel spins. Relaxing this order promised next to no gain, so its structure is the one to which the parallel start relaxed. The comparison of the orders is on one k-mesh for both, which isn't that of this state's other results. The list leaves out further states, from +163 up."]}}